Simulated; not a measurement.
{"formula": "Ca2Ru2O7", "space_group": "Fd-3m", "property": "relaxed structure and formation energy", "method": {"name": "r²SCAN", "program": "dft", "known_error": "On oxides and halides in our tests, it missed measured formation enthalpies by 0.07 eV per atom and volumes by 1% on average. Its competing phases and elements may have used one too. Put on one zero, their energies agreed within 0.13 meV per atom in nine of ten, but about one magnetic run in fifty ended in another state."}, "notes": ["A learned potential took the relaxation's first steps, and DFT finished it. No distortion of lower symmetry was looked for, except any that an order of spins or orbitals brings, so the crystal may be unstable against one.", "The hull is built from a list of measured and predicted phases of these elements, in the same method. Most of those were relaxed by a learned potential and then loosely by DFT, which in a few left the potential's cell as it was.", "In our tests the cohesive energies of 22 transition metals missed by 0.4 eV per atom on average, and a compound carries its elements' errors in proportion.", "A label such as O1 counts that element's sites, in the structure's order.", "The formation energy is relative to fcc Ca, hcp Ru and O₂ molecules.", "A real form can lie above another if it is made at high pressure or temperature. DFT can also misrank two forms, as r²SCAN puts rutile above anatase, and hcp Co above bcc.", "Its gap is called direct or indirect in the zone of the magnetic cell, which is twice as large as the crystal's primitive cell and folds its bands.", "The calculation leaves out spin–orbit coupling, which is strong on Ru, and can change or remove the moments, and with them the order and any gap.", "r²SCAN can choose the wrong magnetic order, or give one to a crystal that really has none."], "caution": "Some of these results are doubtful; see the notes after them.", "structure": {"origin_choice": 2, "cell": {"a": 10.196}, "sites": [["Ca", "16c", 0, 0, 0], ["Ru", "16d", 0.5, 0.5, 0.5], ["O", "8a", 0.125, 0.125, 0.125], ["O", "48f", 0.4311, 0.125, 0.125]], "relaxed_in": "r²SCAN", "before_relaxation": {"source": "a calculated one from the Materials Project", "space_group": "Fd-3m", "origin_choice": 2, "cell": {"a": 10.238}, "sites": [["Ca", "16c", 0, 0, 0], ["Ru", "16d", 0.5, 0.5, 0.5], ["O", "8a", 0.125, 0.125, 0.125], ["O", "48f", 0.4295, 0.125, 0.125]]}}, "values": {"formation_energy_eV_per_atom": -1.974, "energy_above_hull_meV_per_atom": 9, "cohesive_energy_eV_per_atom": 5.31, "band_gap_eV": 0.15, "gap_is_direct": false, "least_direct_gap_eV": 0.17, "density_g_per_cm3": 4.94, "volume_Å3_per_atom": 12.05, "magnetic_order": "antiferromagnetic", "kind_of_order_is_decided_in_this_method": true, "net_moment_μB_per_formula_unit": 0.0, "dimensions_of_bonding": 3, "is_polar": false, "nearest_neighbours_Å": {"Ru–O": 1.93, "Ca–O": 2.21}, "neighbours": {"Ca": "8 O (2 at 2.21 and 6 at 2.58 Å, the nearest two 180° apart)", "Ru": "6 O at 1.93 Å [RuO₆ octahedron]", "O1": "4 Ca at 2.21 Å", "O2": "2 Ru at 1.93 Å (137° apart) and 2 Ca at 2.58 Å"}, "shortest_distances_of_other_pairs_Å": {"Ca–Ca": 3.6, "Ca–Ru": 3.6, "Ru–Ru": 3.6}, "lowest_mixture_of_other_formulas": [{"formula": "CaRu2O6", "space_group": "Pnma", "share_of_atoms": 0.545, "formation_energy_eV_per_atom": -1.658, "structure_is_by_analogy": true}, {"formula": "Ca4Ru2O9", "space_group": "P2_1/c", "share_of_atoms": 0.455, "formation_energy_eV_per_atom": -2.36, "structure_is_by_analogy": true}], "energy_above_that_mixture_meV_per_atom": 3}, "measured": ["Measurements find no magnetic order, down to 2 K, from the magnetic susceptibility, on unoriented single crystals (with spins that freeze as a glass below 23 K; Munenaka and Sato, arXiv:cond-mat/0608593, 2006)."], "notes_on_the_results": {"notes": ["Through its 8 O, Ca shares edges with 6 Ca and 6 Ru. Through its 6 O, Ru shares edges with 6 Ca, and corners with 6 Ru (Ru–O–Ru 137°).", "The crystal lies 9 meV per atom above another structure of this formula, one built by analogy with a form of Ca₂Os₂O₇, in space group Ima2. That structure has a formation energy of −1.983 eV per atom and 12.1 Å³ per atom, and is listed with 22 atoms in its primitive cell. On its own mesh of k-points, that structure's gap is 0.5 eV in r²SCAN (a full calculation may find another magnetic order, and a gap that differs by about 1 eV).", "The relaxed crystal is itself among the listed phases, one from the Materials Project, and the Materials Project or the COD lists a sample in its space group.", "In its magnetic order, a distortion shifts atoms by up to 0.05 Å, which is averaged out in the structure that is given. Before that averaging, Ru has 6 O (2 at 1.92, 2 at 1.93 and 2 at 1.96 Å).", "Without a U, the gap in r²SCAN of a compound with moments on an open d shell can be several times too narrow."]}, "run_times": {"relaxation_and_ground_state": ["r²SCAN single point, 4 runs (22 atoms): from 7 s (5×5×5 k-mesh, light settings) to 15 s (4×4×4 k-mesh, spin-polarised) on 4 vCPUs (AMD EPYC), summing to 46 s.", "r²SCAN single point, 9 runs (spin-polarised): from 14 s (22 atoms, 5×5×5 k-mesh, light settings) to 30 s (44 atoms, 245 k-points) on 16 vCPUs, summing to 3.0 min.", "r²SCAN relaxation, 3 runs (spin-polarised): from 15 s (22 atoms, 6×6×6 k-mesh, 5 steps) to 71 s (44 atoms, 72 k-points, 6 steps) on 16 vCPUs (AMD EPYC), summing to 2.5 min.", "r²SCAN single point with band energies, 3 runs (44 atoms, 72 k-points, spin-polarised): from 40 s (bands at 7 k-points) to 1.7 min (bands at 32 k-points) on 16 vCPUs, summing to 3.4 min.", "Together these used 2.4 vCPU-hours."]}}